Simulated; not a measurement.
{"formula": "CaMgAsCl", "space_group": "R-3m", "property": "band gap", "method": {"name": "HSE06, without phonons or spin–orbit coupling, but for the values that name the coupling", "program": "dft", "known_error": "In our tests on 150 semiconductors to which it gave 1 to 4 eV, HSE06 missed the measured gap by 0.3 eV on average, and was up to about 1 eV too narrow in ionic ones."}, "notes": ["In our tests on 16 gaps under 4 eV, HSE06 with the coupling was 0.2 eV narrower than measured on average, and it can be 1 eV narrower in an ionic crystal.", "Coordinates of k are in the reciprocal axes of the conventional cell."], "structure": {"cell": {"a": 4.305, "c": 36.387}, "sites": [["Ca", "6c", 0, 0, 0.0985], ["Mg", "6c", 0, 0, 0.3073], ["As", "6c", 0, 0, 0.3822], ["Cl", "6c", 0, 0, 0.201]], "relaxed_in": "r²SCAN+rVV10", "starting_structure": "a calculated one from the Alexandria database"}, "values": {"band_gap_eV": 2.64, "gap_type": "indirect", "valence_top_at": "Γ", "conduction_bottom_at": "zone-boundary point k = (0, 0.5, 1)", "least_direct_gap_eV": 3.28, "least_direct_gap_at": "Γ", "band_gap_with_spin_orbit_eV": 2.55}, "ground_state": {"method": "r²SCAN+rVV10", "program": "dft", "energy_above_hull_meV_per_atom": 20, "band_gap_eV": 2.32, "magnetic_order": "none"}, "notes_on_the_results": {"notes": ["The gap with spin–orbit coupling is HSE06's, less the 0.09 eV that the coupling takes from the gap in r²SCAN on this structure."]}, "run_times": {"this_property": ["HSE06 single point with band energies (8 atoms, 64 k-points, bands at 2 k-points): 32 s on 16 vCPUs (Intel Xeon).", "r²SCAN single point, 2 runs (8 atoms): 7 s (64 k-points) and 8 s (196 k-points) on 4 vCPUs (Intel Xeon).", "r²SCAN single point with band energies, 2 runs (8 atoms, 64 k-points): 7 s (bands at 20 k-points) and 11 s (bands at 48 k-points) on 4 vCPUs (Intel Xeon).", "r²SCAN+SOC single point with band energies (8 atoms, 64 k-points, with a search for the band edges over many further k-points): 7 s on 16 vCPUs (Intel Xeon).", "Together these used 13 vCPU-minutes.", "Of these, the runs added for a study of the band edges with spin–orbit coupling (methods run: r²SCAN, r²SCAN+SOC) used 4.1 vCPU-minutes.", "A calculation may also rest on runs that weren't added for it."]}}